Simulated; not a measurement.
{"compound": "Zr(C15H28N3)(hmds)(NMe2)2", "formula": "C25H58N6Si2Zr", "g_per_mol": 590.2, "ligands_with_charges_guessed_from_their_bond_lengths": {"C15H28N3": "CN(C)C(=NC1CCCCC1)[N-]C1CCCCC1, bound by 2 N", "hmds": "C[Si](C)(C)[N-][Si](C)(C)C, bound by 1 N", "NMe2": "C[N-]C, bound by 1 N"}, "crystal": "The start is a measured structure (at 163 K, Chen et al., 2012, doi:10.1021/om300097a; COD 4078085). As it's used here, it's in P-1 and is made of molecules, with 2 C25H58N6Si2Zr in a primitive cell.", "method": "Plane-wave PAW DFT in VASP 6.6.1, at 520 eV, without spin–orbit coupling. rev-vdW-DF2 relaxed the crystal, with its cell and in its starting symmetry unless a mode at Γ proved clearly unstable, and the free molecule. r²SCAN-D4, r²SCAN+rVV10 and, in all but the dearest crystals, PBE0-D4 are single points on those structures. The compound is taken to stay this crystal and to evaporate whole: melting, other crystal forms, the loss of a ligand and decomposition weren't calculated, so a value doesn't show that it can be sublimed. Each molecule is in a cube that keeps it over 9 Å from its images, with a dipole correction. The crystal's k-mesh is 2×2×1 for its energies, in a primitive cell of 8.9×11.4×16.2 Å, and repeats over at least 10.5 Å for its relaxation. PBE0's exact exchange is cut off at 7 Å in both phases. No larger or smaller molecule was tried in the vapour. Its vibrations weren't calculated, so it has no vapour pressure, and the crystal's stability is untested.", "known_errors": ["In a check against measurements, rev-vdW-DF2 met our marks for enthalpies and temperatures, but missed our mark for changes between like compounds. They're mostly halides, carbonyls, cyclopentadienyls and β-diketonates, with no amide or alkoxide. Some vibrations, single points and gases' shapes were redone after its first scores.", "On 69 measured crystals the enthalpy's mean error was 13% in rev-vdW-DF2, 13% in r²SCAN-D4, 19% in r²SCAN+rVV10 and 11% in PBE0-D4, with biases of +8%, +3%, +17% and +3%. Part of that is the measurements', as two of one compound differ by 13% on average, in the 39 that have several. In rev-vdW-DF2 the change between 92 like pairs was off by 14 kJ/mol (81% of its mean size), with the right sign in 40 of the 53 changes of 10 kJ/mol or more.", "On 29, the kelvins at which a measured pressure is reached were off by 8%, 12%, 8% and 12%, in that order of methods, and the pressures by a mean 1.0, 1.6, 1.0 and 1.7 powers of ten. For the 16 metal-organics, hypothetical packings included, log10 of the calculated pressure over the measured one averaged +1.2, +1.9, +0.1 and +2.4, and 9 M(acac)3's entropies of sublimation were 12 to 20% too high, which r²SCAN+rVV10's high enthalpies offset.", "Hypothetical packings were off by 24% in 25 enthalpies and 15% in 6 temperatures, in rev-vdW-DF2. The worst temperature, ZrBr4's, was off by -44%.", "A second DFT program, our DFT code, repeated 44 early crystals' static energies on the same structures. It differed by a mean 1.5% in r²SCAN+rVV10, but was always lower in rev-vdW-DF2: by 4 to 7% for compounds with carbon, and by up to 18% for halides.", "In small crystals, 680 eV (six tested) or finer grids (five) moved the static energies by 0.6% at most. Another 3 Å on the least vacuum and the mesh's least repeat (eleven) moved them by up to 0.3%, or 2% in SbI3. A larger cell for the vibrations moved six crystals' entropies by up to 1.6%, and their lowest optical modes by up to 7%, but in 39 whose first cell had forces of over 0.04 eV/Å it moved the entropy by up to 6%, and in 17 of those a low mode by 10 to 58%. ", "For a random 30 early molecules of over 35 atoms, a longer search of the gas's shapes, from another seed, gained at most 0.6 kJ/mol (0.3% of the static energy). "], "spin": {"net_unpaired_electrons": "0", "about": "No other spin of the crystal's own molecule was calculated."}, "sublimation": [{"change": "Zr(C15H28N3)(hmds)(NMe2)2, crystal → Zr(C15H28N3)(hmds)(NMe2)2, gas", "static_energy_kJ_per_mol": {"rev-vdW-DF2": 163.5, "r²SCAN-D4": 139.9, "r²SCAN+rVV10": 166.2, "PBE0-D4": 133.0, "range": "33.2 kJ/mol, 22% of their mean size"}, "enthalpy_at_298_K_kJ_per_mol_guessed_as_2RT_less": {"rev-vdW-DF2": 158.6, "r²SCAN-D4": 135.0, "r²SCAN+rVV10": 161.2, "PBE0-D4": 128.1, "range": "33.1 kJ/mol, 23% of their mean size"}}], "parts_of_the_first_static_energy_kJ_per_mol": {"parting_the_rigid_molecules_in_rev-vdW-DF2": 169.6, "their_relaxing_in_the_gas_in_rev-vdW-DF2": -6.1, "the_D4_term_of_r²SCAN-D4": 104.0, "the_D4_term_of_PBE0-D4": 158.8}, "in_rev-vdW-DF2": {"mean_bonds_Å": {"measured": {"Zr–N": 2.165}, "relaxed_crystal": {"Zr–N": 2.175}, "gas": {"Zr–N": 2.179}}, "crystal": {"density_g_per_cm3": 1.227, "short_contacts_between_molecules_Å": {"H···H": 2.09, "C···H": 2.8, "C···C": 3.64}, "space_group": "P-1", "hall_symbol": "-P 1", "cell_Å_and_degrees": [8.899, 11.419, 16.203, 89.523, 76.104, 88.89], "fractional_sites": "Zr 0.4414 0.7469 0.2905; Si 0.6631 0.4908 0.2954; Si 0.4251 0.5101 0.1898; N 0.5203 0.0328 0.1320; N 0.5315 0.8171 0.3842; N 0.5851 0.8415 0.1769; N 0.3455 0.9137 0.2342; N 0.2178 0.6987 0.3510; N 0.5285 0.5728 0.2564; C 0.6659 0.0917 0.1247; C 0.4113 0.0921 0.0915; C 0.4638 0.8190 0.4751; C 0.6707 0.8871 0.3641; C 0.0647 0.7155 0.3373; C 0.0094 0.7005 0.0135; C 0.9745 0.1267 0.3891; C 0.8584 0.6949 0.9841; C 0.0150 0.8133 0.0630; C 0.9943 0.1265 0.2925; C 0.1317 0.1198 0.4121; C 0.7166 0.7111 0.0588; C 0.8723 0.8274 0.1370; C 0.0912 0.0201 0.2521; C 0.2290 0.0140 0.3707; C 0.7218 0.8259 0.1064; C 0.2503 0.0146 0.2736; C 0.8574 0.4804 0.2164; C 0.5989 0.3350 0.3220; C 0.6950 0.5536 0.3970; C 0.3131 0.6272 0.1442; C 0.5537 0.4280 0.0976; C 0.2758 0.4005 0.2428; C 0.4834 0.9316 0.1800; C 0.2167 0.6170 0.4204; H 0.6432 0.1823 0.1487; H 0.7339 0.0967 0.0580; H 0.7351 0.0465 0.1632; H 0.3147 0.0341 0.0906; H 0.4706 0.1133 0.0250; H 0.3641 0.1750 0.1233; H 0.5473 0.7849 0.5109; H 0.3592 0.7659 0.4923; H 0.4306 0.9095 0.4979; H 0.6438 0.9809 0.3802; H 0.7279 0.8822 0.2961; H 0.7550 0.8569 0.4007; H 0.0120 0.6307 0.3281; H 0.0686 0.7702 0.2807; H 0.9844 0.7587 0.3925; H 0.0177 0.6242 0.0548; H 0.1102 0.6940 0.9585; H 0.9045 0.0508 0.4173; H 0.9093 0.2059 0.4172; H 0.8522 0.6107 0.9520; H 0.8582 0.7643 0.9358; H 0.0192 0.8895 0.0196; H 0.1215 0.8150 0.0867; H 0.0518 0.2079 0.2652; H 0.8800 0.1268 0.2769; H 0.1153 0.1155 0.4818; H 0.1956 0.2012 0.3909; H 0.6087 0.7089 0.0366; H 0.7117 0.6386 0.1048; H 0.8794 0.9093 0.1713; H 0.8692 0.7552 0.1834; H 0.1057 0.0208 0.1824; H 0.0288 0.9395 0.2760; H 0.3441 0.0136 0.3853; H 0.1730 0.9315 0.3969; H 0.7253 0.8984 0.0602; H 0.3114 0.0966 0.2501; H 0.8466 0.4478 0.1542; H 0.9358 0.4198 0.2401; H 0.9141 0.5660 0.2054; H 0.4863 0.3330 0.3688; H 0.6847 0.2883 0.3499; H 0.5879 0.2849 0.2659; H 0.7320 0.6452 0.3898; H 0.7855 0.5014 0.4174; H 0.5889 0.5507 0.4488; H 0.1931 0.6354 0.1822; H 0.3082 0.6003 0.0796; H 0.3633 0.7156 0.1369; H 0.6328 0.4853 0.0531; H 0.4811 0.3834 0.0615; H 0.6250 0.3602 0.1197; H 0.3277 0.3220 0.2655; H 0.2123 0.3720 0.1958; H 0.1904 0.4387 0.2970; H 0.1495 0.6523 0.4824; H 0.3352 0.5966 0.4271; H 0.1645 0.5320 0.4108"}, "gas": {"Zr(C15H28N3)(hmds)(NMe2)2": {"search": "The learned potential OrbMol-v2 relaxed 40 shaken starts, with any groups turned, and no other isomer tried. DFT relaxed the shape that it has in the crystal's start, and the potential's lowest. They ended within 0.3 kJ/mol.", "ligand_atoms_at_bonding_distance": "Zr has 5 N", "dipole_D": 4.05, "structure_Å": "Zr 0.520 0.193 -0.495; Si -0.514 -1.561 -3.345; Si 0.293 -2.973 -0.769; N -1.406 1.777 2.763; N 0.309 1.853 -1.691; N -1.299 0.376 0.820; N 0.648 1.133 1.670; N 2.565 -0.141 -0.381; N -0.012 -1.518 -1.675; C -2.524 2.635 2.424; C -0.994 1.787 4.151; C -1.022 2.362 -1.987; C 1.336 2.681 -2.297; C 3.514 -0.453 0.659; C -4.655 -2.361 1.071; C 3.845 3.848 2.799; C -3.977 -1.904 2.367; C -4.677 -1.236 0.030; C 3.140 3.046 3.898; C 2.854 4.270 1.712; C -2.572 -1.358 2.090; C -3.278 -0.663 -0.221; C 2.409 1.835 3.310; C 2.102 3.065 1.136; C -2.622 -0.201 1.078; C 1.394 2.263 2.239; C -2.371 -1.277 -3.542; C -0.127 -3.202 -4.204; C 0.347 -0.260 -4.405; C 0.747 -2.542 1.030; C -1.210 -4.118 -0.710; C 1.758 -3.987 -1.390; C -0.684 1.103 1.779; C 3.162 -0.253 -1.702; H -2.315 3.672 2.752; H -3.464 2.310 2.909; H -2.669 2.646 1.336; H -0.212 1.035 4.309; H -1.858 1.527 4.792; H -0.611 2.772 4.482; H -1.154 3.395 -1.601; H -1.795 1.730 -1.522; H -1.217 2.394 -3.080; H 1.261 2.684 -3.405; H 2.340 2.328 -2.023; H 1.247 3.736 -1.964; H 3.997 -1.439 0.486; H 3.013 -0.485 1.636; H 4.335 0.296 0.715; H -4.103 -3.227 0.661; H -5.680 -2.711 1.276; H 4.636 3.220 2.346; H 4.347 4.731 3.228; H -3.927 -2.735 3.090; H -4.590 -1.112 2.839; H -5.341 -0.427 0.389; H -5.110 -1.598 -0.917; H 2.413 3.701 4.416; H 3.865 2.717 4.661; H 3.373 4.811 0.903; H 2.124 4.981 2.146; H -2.095 -1.013 3.024; H -1.936 -2.163 1.682; H -3.339 0.185 -0.924; H -2.630 -1.417 -0.698; H 1.906 1.259 4.104; H 3.147 1.157 2.850; H 1.352 3.393 0.398; H 2.802 2.395 0.603; H -3.289 0.567 1.514; H 0.679 2.963 2.719; H -2.964 -2.031 -3.000; H -2.646 -1.336 -4.608; H -2.676 -0.284 -3.174; H 0.958 -3.374 -4.280; H -0.525 -3.154 -5.232; H -0.578 -4.081 -3.720; H 0.181 0.762 -4.037; H -0.045 -0.320 -5.435; H 1.435 -0.431 -4.461; H 1.839 -2.522 1.160; H 0.354 -3.346 1.678; H 0.341 -1.607 1.457; H -2.061 -3.643 -0.199; H -0.963 -5.042 -0.159; H -1.550 -4.411 -1.716; H 1.560 -4.491 -2.347; H 2.005 -4.765 -0.647; H 2.648 -3.351 -1.516; H 3.992 0.473 -1.841; H 2.420 -0.057 -2.494; H 3.574 -1.269 -1.887"}}}, "run_times": ["r²SCAN single point on a molecule, to choose its spin, in VASP (92 atoms): 75 s on 32 vCPUs (AMD EPYC).", "rev-vdW-DF2 relaxation of a crystal and its cell in VASP (184 atoms): 1,709 s on 16 vCPUs (Intel Xeon).", "single points on a crystal, up to r²SCAN+rVV10, in VASP (184 atoms): 566 s on 16 vCPUs (AMD EPYC).", "single points on a crystal, up to PBE0, in VASP (184 atoms): 7,014 s on 16 vCPUs (AMD EPYC).", "rev-vdW-DF2 single point on a molecule in its crystal's shape, in VASP (92 atoms): 204 s on 32 vCPUs (Intel Xeon).", "a search of a molecule's shapes, with the learned potential OrbMol-v2 (92 atoms): 520 s on 8 vCPUs (AMD EPYC).", "rev-vdW-DF2 relaxation of a molecule in VASP, 2 runs (92 atoms): 937 to 1,701 s each on 32 vCPUs (AMD EPYC).", "single points on a molecule, up to r²SCAN+rVV10, in VASP (92 atoms): 695 s on 32 vCPUs (AMD EPYC).", "single points on a molecule, up to PBE0, in VASP (92 atoms): 591 s on 32 vCPUs (AMD EPYC)."]}